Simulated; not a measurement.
{"formula": "PbSe", "space_group": "Fm-3m", "property": "point defect", "of": {"defect": "Br on Se's site"}, "method": {"name": "HSE06 supercell at one k-point, with the atoms relaxed from where r²SCAN+rVV10 left them after a search in PBEsol, and corrected for its size, with r²SCAN+rVV10's changes of energy in a larger supercell of 128 atoms", "program": "VASP 6.6.1, with our DFT code for the band gap and the permittivities, and pydefect 0.10.1 for the correction", "known_error": "Twenty donors' levels were 0.13 eV from measured ones on average, but the eight deeper than 0.1 eV were 0.3 off and the worst 1.2; those tests had no larger supercell and no relaxation in the hybrid."}, "notes": ["Charges from +1 to −1 were calculated, in a supercell of 54 atoms whose images lie 13.0 Å apart. There, at one mean-value k-point, away from Γ, VASP relaxed seven defect structures with PBEsol, and then, with r²SCAN+rVV10, the best at each charge that the defect held. A relaxation stops, often at its first step in the second functional, once it is predicted to gain under 4 meV more in the first or 8 meV in the second, and that gain is counted. One that runs out of steps may have up to 50 meV left. The size correction (after Kumagai and Oba) uses a static permittivity of over 200.", "A DX centre isn't ruled out, since the search has missed that deep state of charge −1 in other such donors. Only the nearest neighbours are listed, so longer bonds may be left out.", "A shallow level's depth isn't the hybrid's own, since the model takes its mass and permittivity from the study in r²SCAN.", "The remaining notes are on the crystal's structure and ground state.", "Without spin–orbit coupling, the gap in r²SCAN+rVV10 of a compound of Pb, Bi or Po can be far wider than the real one, as it is in PbTe and Bi₂Te₃.", "With spin–orbit coupling a gap in r²SCAN+rVV10 is usually too narrow, so it needn't be nearer the real one than the gap without."], "caution": "Some of these results are doubtful; see the notes after them.", "structure": {"cell": {"a": 6.14}, "sites": [["Pb", "4a", 0, 0, 0], ["Se", "4b", 0.5, 0.5, 0.5]], "relaxed_in": "r²SCAN+rVV10", "starting_structure": "a measured one from the Crystallography Open Database"}, "values": {"host_band_gap_eV": 0.72, "stable_charges": [1, 0], "further_charges_may_be_stable": true, "transition_levels": [{"charges": "+1/0", "above_valence_band_eV": 0.72, "below_conduction_band_eV": 0.0, "kind": "shallow donor"}]}, "ground_state": {"method": "r²SCAN+rVV10", "program": "our DFT code", "energy_above_hull_meV_per_atom": 0, "magnetic_order": "none"}, "notes_on_the_results": {"notes": ["VASP then relaxed the perfect cell and two of the defect's structures in HSE06, on the same lattice but without dispersion forces. The perfect cell's atoms hardly moved. The valence-band top is the perfect cell's highest level, moved by r²SCAN's step from its k-point to the true top, and the gap of 0.7 eV is HSE06's by our DFT code. Spin–orbit coupling is left out, and may narrow that gap by up to about 1 eV.", "With r²SCAN+rVV10, VASP also relaxed the states that are stable or nearly so in a larger supercell, of 128 atoms whose images lie 17.4 Å apart, and corrected them likewise. That changed their energies by +0.03 eV at +1. HSE06 wasn't run in that cell, and its energies at those charges are given the same changes.", "As the Fermi level rises through the gap, the defect's charge goes from +1 to 0. (+1/0) is shallow: no deeper state of its electron was found, and a hydrogen-like model with a calculated band mass of 0.17 free-electron masses binds it by under 0.01 eV. No negative state was found to be stable in the gap.", "Counting from the valence-band top, the study from r²SCAN+rVV10's energies, in the same gap, has (+1/0) shallow, under 0.01 eV from the conduction-band bottom by a hydrogen-like model.", "At a charge of +1, it has 6 Pb at 3.24 Å, where Se had 6 Pb at 3.07 Å.", "In HSE06 some of the charge is in a band at a charge of 0, so that state is left out.", "The defect's own relaxation in HSE06 gained 0.00 eV at +1.", "These further numbers aren't settled. A state at a charge of 0 isn't counted, since some of the charge is in a band. If it is counted, then by HSE06's own states, at +1 and 0, (+1/0) lies 0.26 eV inside the conduction band. The energy of so spread an electron depends on the cell. At its one k-point, the perfect crystal's lowest empty level lies 0.42 eV above the conduction-band bottom, and the electron gains up to 0.08 eV by exchange with itself.", "The remaining notes are on the crystal's structure and ground state.", "An estimate puts this formula's other structure higher. It rests on a stored DFT result in our DFT code's r²SCAN+rVV10."]}, "run_times": {"this_property": ["Our DFT code, r²SCAN single point, 2 runs (2 atoms): 3 s (6×6×6 k-mesh) and 5 s (9×9×9 k-mesh) on 4 vCPUs.", "Our DFT code, r²SCAN single point with band energies, 3 runs (2 atoms, 7×7×7 k-mesh): from 3 s (bands at 3 k-points) to 5 s (bands at 4 k-points) on 4 vCPUs, summing to 13 s.", "Our DFT code, HSE06 single point (2 atoms, 6×6×6 k-mesh): 5 s on 16 vCPUs (AMD EPYC).", "Our DFT code, r²SCAN DFPT Γ-point phonons, permittivity and Born charges with their ground state (2 atoms, 9×9×9 k-mesh, 9×9×9 k-mesh for the density and further k-points of its own for the field's response): 30 s on 4 vCPUs (Intel Xeon).", "Our DFT code, r²SCAN DFPT Γ-point phonons with their ground state (2 atoms, 14×14×14 k-mesh): 6 s on 16 vCPUs (AMD EPYC).", "pydefect, finite-size charge corrections, 8 runs: 2 to 3 s each on 4 vCPUs (AMD EPYC), summing to 17 s.", "Its runs, timed or not, include those on the perfect crystal, and the semilocal search for the defect's structures."]}}